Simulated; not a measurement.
{"title": "Infrared bands before and after a step. Ligand exchange on a hydrogen-ended face, on Si₀.₅Ge₀.₅(100)-(2×1), with one H on each dimer atom: SiMe₃(NMe₂) binds at Si–H and loses NMe₂ as HNMe₂", "sort": "ligand exchange on a hydrogen-ended face", "process": "Steps of this sort occur in an inhibitor's adsorption for area-selective deposition. These molecules and this surface are one of many combinations that were calculated for comparison, and need not be a working process.", "equation": "Si–H* + SiMe₃(NMe₂) → Si–SiMe₃* + HNMe₂", "notation": "A star marks what is bound to the surface. Me is methyl and NMe₂ is dimethylamido.", "surface": "Si₀.₅Ge₀.₅(100)-(2×1), with one H on each dimer atom", "molecules": ["SiMe₃(NMe₂), (dimethylamino)trimethylsilane (DMATMS)", "HNMe₂, dimethylamine"], "series": [{"series": "on several surfaces: SiMe₃(NMe₂) binds at X–H and loses NMe₂ as HNMe₂", "what_changes": "the surface", "here": "Si₀.₅Ge₀.₅(100)-(2×1), with one H on each dimer atom"}, {"series": "on Si₀.₅Ge₀.₅(100)-(2×1), with one H on each dimer atom: a precursor of Si binds at Si–H and loses NMe₂ as HNMe₂", "what_changes": "the rest of the precursor", "here": "SiMe₃(NMe₂)"}], "method": {"structures": "The slab was cut from the bulk crystal, with 7 atomic layers and an H-capped back. The lowest 2 layers and their H are held. The cell has r²SCAN+rVV10's own lattice constants. The alloy is one random arrangement, with each layer half Ge and every dimer Si–Ge, whereas Ge gathers at a real face. A learned potential (or in a few steps a rule) proposed the step's product, and r²SCAN+rVV10 in our DFT code relaxed it and the surface before the step. Lower forms may exist. The periodic cell is 11.07 by 11.07 Å at 90°, with about 10 Å of vacuum along z. For this record each method relaxed all but the 32 held atoms again, in that same cell, by our quasi-Newton optimiser on VASP's forces, to 0.015 eV/Å unless a doubt says otherwise.", "dft": "Plane-wave PAW DFT in VASP 6.6.1, with a cutoff of 520 eV, a 2×2 mesh of k-points shifted from Γ by 0.5 and 0.5 of a step, Gaussian smearing of 0.01 eV, a dipole correction, and no spin unless a note says so. The slab's Ge has no semicore shells, but for some or all of the atoms that move. A value is r²SCAN+rVV10's unless it names another method.", "vibrations": "Each method's force constants are from central differences of its forces, at ±0.03 Å, or ±0.015 Å for an H on C, N, O, F or another H. Only the atoms whose positions are listed move: the added and the reacting groups, some other groups whose bond to H the step stretches, shortens or turns, and some of the atoms that hold them. The others are held in place, and atoms that a translation of the slab relates share their constants.", "bands": "A band gathers nearby modes with one assignment, and gives their summed intensity and their mean wavenumber, weighted by the intensities of r²SCAN+rVV10's modes. Another method's modes, and those with every moving H replaced by D, are matched by overlap, and left out where that is poor. Modes under 300 cm⁻¹ aren't given, nor the slab's own, nor most that are dark because like groups move out of phase. A band's coupling is the kinetic energy that the held neighbours would have as free masses, as a share of its own. It's stated from 4%, where the band is less sure, and the band is left out from 8%, or from 30% for a ligand's own motion. Some that are given still lie among the slab's own phonons, and would mix with them.", "assignments": "Our code makes the assignments, by each bond's share of the potential energy and the bends' kinetic energies. Shares are rough for bends, and for bonds in a ring or a bridge, so a name with a share under half is unsure too. “On” lists a group's bonded neighbours, and a dash says nothing of a bond's order. Symmetric and antisymmetric compare a bridge's bonds to like atoms, and otherwise the like bonds of the atom that is named first. A force constant is the Cartesian one between the bond's two atoms, along the bond, and not a valence one.", "intensities": "An intensity is the usual double-harmonic one, per mole of cells, for only the named directions of the field. The normal one is from the slope of the whole cell's dipole, so it includes the slab's screening, and is that for a field in the vacuum. That slope is found from the forces in fields of ±0.1 V/Å. The in-plane one sums both directions, from PBEsol's Born charges by perturbation theory, with no dipole correction. These are rough on so few k-points, and what their sum misses zero by is taken off the slab's own heavy atoms. ", "anharmonicity": "“With anharmonicity” is an estimate for stretches of H, which takes each bond as a Morse oscillator whose exponent is from DFT's forces at ±0.06 Å, with one exponent for all of a carbon's H. It's rough for hydrogen-bonded groups."}, "known_errors": ["Against 31 measured bands of groups on semiconductors, r²SCAN+rVV10's wavenumbers (with anharmonicity for stretches of H, and otherwise harmonic) are a median 0.6% off, or 12 cm⁻¹, with 12 too high. 30 are within 6%, and the worst is 7% off. Of 23 differences of 20 cm⁻¹ or more between like bands, 23 have the right sign, and their median error is 30%. That passed our marks, which were a median of 2.5%, nine in ten within 6%, four signs in five, and differences to 50%.", "Intensities weren't checked on surfaces. In 21 measured bands of 8 small gases, r²SCAN+rVV10's are a median 18% off, and lie between 0.7 and 1.6 times the measured ones, which are themselves unsure by 10 to 20%.", "On 10 structures, letting one more shell of atoms move moved the bands above 1200 cm⁻¹ by a median of under 0.1% (at most 0.9%), and moved or split the lower ones by a median 0.7% (at most 7.4%). The former's intensities of over 10 km/mol changed by a median of under 1% (at most 87%).", "On 10 structures, a cutoff of 800 eV with finer grids (or on a metal a finer k-mesh and semicore shells) moved the bands above 1200 cm⁻¹ by a median 0.4% (at most 0.9%), and moved or split the lower ones by a median 0.2% (at most 2.1%). The former's intensities of over 10 km/mol changed by a median 3% (at most 25%).", "Wavenumbers are unscaled, and are for this one structure at rest, with its periodic images moving in phase. Overtones, Fermi resonances, line widths, temperature, other conformers and sites, and coupling to groups that are held are all left out."], "before_the_step": {"moving_atoms": "SiH", "modes_given": "3 of 6", "bands": [{"assignment": "Si–H stretch of SiH on three Ge", "at": "Si53", "modes": 1, "harmonic_per_cm": {"r²SCAN+rVV10": 2159, "rev-vdW-DF2": 2080, "PBEsol": 2095}, "with_anharmonicity_per_cm": 2077, "harmonic_with_D_per_cm": 1553, "bond_Å": {"r²SCAN+rVV10": 1.492, "rev-vdW-DF2": 1.505, "PBEsol": 1.506}, "force_constant_eV_per_Å2": 16.3}, {"assignment": "bend of SiH on three Ge", "at": "Si53", "modes": 2, "harmonic_per_cm": {"r²SCAN+rVV10": 607, "rev-vdW-DF2": 574, "PBEsol": 573}, "range_per_cm": [605, 609], "harmonic_with_D_per_cm": 451, "normal_intensity_km_per_mol": {"r²SCAN+rVV10": 0.3, "rev-vdW-DF2": 0.3, "PBEsol": 0.2}}], "agreement": "rev-vdW-DF2's wavenumbers lie a mean 4.5% below r²SCAN+rVV10's. PBEsol's wavenumbers lie a mean 4.3% below r²SCAN+rVV10's.", "positions_Å": "Si53 10.53 6.05 13.90; H77 10.87 5.65 15.30"}, "after_the_step": {"moving_atoms": "Si₂C₃H₉", "modes_given": "28 of 42", "bands": [{"assignment": "antisymmetric C–H stretch of CH₃ on Si", "at": "C82 C86 C90", "modes": 6, "harmonic_per_cm": {"r²SCAN+rVV10": 3093, "rev-vdW-DF2": 3007, "PBEsol": 3032}, "range_per_cm": [3083, 3110], "by_field_per_cm": {"normal": 3087, "in_plane": 3099}, "with_anharmonicity_per_cm": 2965, "harmonic_with_D_per_cm": 2287, "normal_intensity_km_per_mol": {"r²SCAN+rVV10": 15, "rev-vdW-DF2": 15, "PBEsol": 7.6}, "in_plane_intensity_km_per_mol": {"PBEsol": 18}, "bond_Å": {"r²SCAN+rVV10": 1.094, "rev-vdW-DF2": 1.103, "PBEsol": 1.104}, "force_constant_eV_per_Å2": 30.1}, {"assignment": "symmetric C–H stretch of CH₃ on Si", "at": "C82 C86 C90", "modes": 3, "harmonic_per_cm": {"r²SCAN+rVV10": 3006, "rev-vdW-DF2": 2927, "PBEsol": 2942}, "with_anharmonicity_per_cm": 2878, "harmonic_with_D_per_cm": 2159, "normal_intensity_km_per_mol": {"r²SCAN+rVV10": 6.4, "rev-vdW-DF2": 6.2, "PBEsol": 5.9}, "in_plane_intensity_km_per_mol": {"PBEsol": 6.6}, "bond_Å": {"r²SCAN+rVV10": 1.095, "rev-vdW-DF2": 1.103, "PBEsol": 1.104}, "force_constant_eV_per_Å2": 29.9}, {"assignment": "antisymmetric deformation of CH₃ on Si", "at": "C82 C86 C90", "modes": 6, "harmonic_per_cm": {"r²SCAN+rVV10": 1440, "rev-vdW-DF2": 1400, "PBEsol": 1375}, "range_per_cm": [1427, 1450], "harmonic_with_D_per_cm": 1039, "normal_intensity_km_per_mol": {"r²SCAN+rVV10": 7.5, "rev-vdW-DF2": 7.4, "PBEsol": 6.4}, "in_plane_intensity_km_per_mol": {"PBEsol": 35}}, {"assignment": "umbrella of CH₃ on Si", "at": "C82 C86 C90", "modes": 3, "harmonic_per_cm": {"r²SCAN+rVV10": 1257, "rev-vdW-DF2": 1228, "PBEsol": 1199}, "range_per_cm": [1255, 1267], "harmonic_with_D_per_cm": 994, "normal_intensity_km_per_mol": {"r²SCAN+rVV10": 6.2, "rev-vdW-DF2": 4.9, "PBEsol": 5.2}, "in_plane_intensity_km_per_mol": {"PBEsol": 52}}, {"assignment": "rock of CH₃ on Si", "at": "C82 C86 C90", "modes": 3, "harmonic_per_cm": {"r²SCAN+rVV10": 847, "rev-vdW-DF2": 828, "PBEsol": 817}, "range_per_cm": [846, 854], "harmonic_with_D_per_cm": 709, "normal_intensity_km_per_mol": {"r²SCAN+rVV10": 74, "rev-vdW-DF2": 66, "PBEsol": 73}, "in_plane_intensity_km_per_mol": {"PBEsol": 240}}, {"assignment": "rock of CH₃ on Si", "at": "C82 C86 C90", "share_percent": 56, "mixed_with": "antisymmetric Si–C stretch of CH₃ on Si (35%)", "modes": 2, "harmonic_per_cm": {"r²SCAN+rVV10": 746, "rev-vdW-DF2": 729, "PBEsol": 723}, "normal_intensity_km_per_mol": {"r²SCAN+rVV10": 1.3, "rev-vdW-DF2": 1.5, "PBEsol": 0.6}, "in_plane_intensity_km_per_mol": {"PBEsol": 12}}, {"assignment": "antisymmetric Si–C stretch of CH₃ on Si", "at": "C82 C86 C90", "share_percent": 53, "mixed_with": "rock of CH₃ on Si (41%)", "modes": 2, "harmonic_per_cm": {"r²SCAN+rVV10": 693, "rev-vdW-DF2": 677, "PBEsol": 671}, "harmonic_with_D_per_cm": 546, "normal_intensity_km_per_mol": {"r²SCAN+rVV10": 0.4, "rev-vdW-DF2": 0.6, "PBEsol": 0.1}, "in_plane_intensity_km_per_mol": {"PBEsol": 17}, "bond_Å": {"r²SCAN+rVV10": 1.873, "rev-vdW-DF2": 1.885, "PBEsol": 1.877}, "force_constant_eV_per_Å2": 14.1}, {"assignment": "rock of CH₃ on Si", "at": "C82 C86 C90", "modes": 1, "harmonic_per_cm": {"r²SCAN+rVV10": 674, "rev-vdW-DF2": 664, "PBEsol": 646}, "harmonic_with_D_per_cm": 507, "normal_intensity_km_per_mol": {"r²SCAN+rVV10": 0.0, "rev-vdW-DF2": 0.0, "PBEsol": 0.1}, "in_plane_intensity_km_per_mol": {"PBEsol": 0.2}}, {"assignment": "symmetric Si–C stretch of CH₃ on Si", "at": "C82 C86 C90", "modes": 1, "harmonic_per_cm": {"r²SCAN+rVV10": 625, "rev-vdW-DF2": 605, "PBEsol": 613}, "harmonic_with_D_per_cm": 560, "normal_intensity_km_per_mol": {"r²SCAN+rVV10": 4.8, "rev-vdW-DF2": 4.8, "PBEsol": 4.5}, "in_plane_intensity_km_per_mol": {"PBEsol": 6.7}, "bond_Å": {"r²SCAN+rVV10": 1.873, "rev-vdW-DF2": 1.885, "PBEsol": 1.877}, "force_constant_eV_per_Å2": 14.1}, {"assignment": "Si–Si stretch of Si on three C and Si", "at": "Si81", "share_percent": 66, "mixed_with": "motion of the slab's own bonds (27%)", "modes": 1, "harmonic_per_cm": {"r²SCAN+rVV10": 446, "rev-vdW-DF2": 430, "PBEsol": 429}, "harmonic_with_D_per_cm": 433, "normal_intensity_km_per_mol": {"r²SCAN+rVV10": 0.1, "rev-vdW-DF2": 0.1, "PBEsol": 0.1}, "bond_Å": {"r²SCAN+rVV10": 2.362, "rev-vdW-DF2": 2.374, "PBEsol": 2.376}, "force_constant_eV_per_Å2": 8.3}], "agreement": "rev-vdW-DF2's wavenumbers lie a mean 2.6% below r²SCAN+rVV10's, and it agrees on the order of 11 of 11 pairs of bands 20 to 200 cm⁻¹ apart. PBEsol's wavenumbers lie a mean 3.3% below r²SCAN+rVV10's, and it agrees on the order of 11 of 11 pairs of bands 20 to 200 cm⁻¹ apart.", "positions_Å": "Si53 10.53 6.03 13.98; Si81 11.00 5.27 16.16; C82 12.62 6.01 16.76; H83 12.56 7.10 16.83; H84 12.86 5.61 17.75; H85 13.44 5.76 16.09; C86 9.60 5.77 17.29; H87 9.76 5.36 18.30; H88 8.64 5.39 16.93; H89 9.52 6.86 17.38; C90 11.15 3.40 16.12; H91 10.17 2.93 16.02; H92 11.60 3.04 17.05; H93 11.78 3.06 15.30"}, "difference_spectrum": {"about": "r²SCAN+rVV10's harmonic spectrum of the moving groups alone, after the step less before, for a field along the normal, with Gaussian lines 20 cm⁻¹ wide at half height. These are its largest peaks above 950 cm⁻¹ that come from the bands given, each as the km/mol of one line of the same height. A band that only shifts makes a loss beside a gain, though one of the two can be too low or too weak to be listed. Gases aren't included. Nor are any groups that were held, whose intensities can change by as much or more, as an adsorbate screens or turns them.", "peaks": [{"per_cm": 3086, "gain": 14, "mostly": "antisymmetric C–H stretch of CH₃ on Si"}, {"per_cm": 3006, "gain": 6.3, "mostly": "symmetric C–H stretch of CH₃ on Si"}, {"per_cm": 2159, "mostly": "Si–H stretch of SiH on three Ge"}, {"per_cm": 1440, "gain": 5.1, "mostly": "antisymmetric deformation of CH₃ on Si"}, {"per_cm": 1259, "gain": 5.1, "mostly": "umbrella of CH₃ on Si"}], "held_groups": "By PBEsol's forces in fields of ±0.1 V/Å, and with each bond as a local mode, the held bonds' stretches' summed normal intensity goes from 101 to 84 km/mol for 4 Ge–H and from 38 to 30 km/mol for 3 Si–H."}, "run_times": ["r²SCAN+rVV10 relaxation in VASP, after a rough warm-up in PBEsol, 2 runs (80 to 92 atoms): 735 to 746 s each on 32 vCPUs (AMD EPYC, Intel Xeon).", "r²SCAN+rVV10 force constants and dipole derivatives by finite differences in VASP, after a rough warm-up in PBEsol, 5 runs (80 to 92 atoms): 1,692 to 4,396 s each on 32 vCPUs (AMD EPYC).", "r²SCAN+rVV10 forces in two fields along the normal in VASP, after a rough warm-up in PBEsol, 2 runs (80 to 92 atoms): 511 to 615 s each on 32 vCPUs (AMD EPYC).", "rev-vdW-DF2 relaxation in VASP, after a rough warm-up in PBEsol, 2 runs (80 to 92 atoms): 539 to 881 s each on 16 vCPUs (AMD EPYC).", "rev-vdW-DF2 force constants and dipole derivatives by finite differences in VASP, after a rough warm-up in PBEsol, 3 runs (80 to 92 atoms): 1,765 to 7,898 s each on 16 vCPUs (AMD EPYC).", "rev-vdW-DF2 forces in two fields along the normal in VASP, after a rough warm-up in PBEsol, 2 runs (80 to 92 atoms): 500 to 726 s each on 16 vCPUs (AMD EPYC).", "PBEsol relaxation in VASP, after a rough warm-up in PBEsol, 2 runs (80 to 92 atoms): 371 to 1,442 s each on 16 vCPUs (AMD EPYC).", "PBEsol force constants and dipole derivatives by finite differences in VASP, after a rough warm-up in PBEsol, 3 runs (80 to 92 atoms): 877 to 3,402 s each on 16 vCPUs (AMD EPYC, Intel Xeon).", "PBEsol Born charges by perturbation theory in VASP, after a rough warm-up in PBEsol, 2 runs (80 to 92 atoms): 627 to 1,284 s each on 16 vCPUs (AMD EPYC, Intel Xeon).", "PBEsol forces in two fields along the normal in VASP, after a rough warm-up in PBEsol, 2 runs (80 to 92 atoms): 347 to 424 s each on 16 vCPUs (AMD EPYC)."]}